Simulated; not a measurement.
{"title": "Ligand's swap with surface hydrogen, on Si(100)-(2×1), with one H on each dimer atom: AlCl₃ monomer swaps Cl for the hydrogen of Si–H", "sort": "ligand's swap with surface hydrogen", "process": "Steps of this sort occur in area-selective deposition. These molecules and this surface are one of many combinations that were calculated for comparison, and need not be a working process.", "equation": "Si–H* + AlCl₃ → Si–Cl* + AlHCl₂", "notation": "A star marks what is bound to the surface. AlCl₃ arrives as a monomer. Such compounds can form dimers or chains, and the energies leave out what it takes to part those.", "surface": "Si(100)-(2×1), with one H on each dimer atom", "molecules": ["AlCl₃, aluminium trichloride"], "series": [{"series": "on several surfaces: AlCl₃ monomer swaps Cl for the hydrogen of X–H", "what_changes": "the surface", "here": "Si(100)-(2×1), with one H on each dimer atom"}, {"series": "on Si(100)-(2×1), with one H on each dimer atom: MCl₃ swaps Cl for the hydrogen of Si–H", "what_changes": "the central atom M", "here": "Al (monomer)"}, {"series": "on Si(100)-(2×1), with one H on each dimer atom: AlL₃ swaps L for the hydrogen of Si–H", "what_changes": "the ligand L", "here": "Cl (monomer)"}], "method": {"slab": "The slab was cut from the bulk crystal, with 7 atomic layers and an H-capped back. The lowest 2 layers and their H are held. The cell has r²SCAN+rVV10's own lattice constants. This is the flat monohydride, whereas a wafer that was last cleaned in HF is rougher and richer in H. For this record DFT relaxed all but the 32 held atoms of the slab's 80 (Si₅₆H₂₄), in a periodic cell of 10.87 by 10.87 Å at 90° (1.18 nm²) that is 27.5 Å high. Any DFT that went into making the slab beforehand, as for its lattice constants, was done in our DFT code, another plane-wave PAW code.", "dft": "Plane-wave PAW DFT in VASP 6.6.1, with a cutoff of 500 eV, a 2×2 mesh of k-points shifted from Γ by 0.5 and 0.5 of a step, Gaussian smearing of 0.01 eV and a dipole correction. Each gas is one molecule in a box, at the same cutoff. The PAW datasets are VASP's Al, Cl_h, H_GW and Si, whose projectors are applied in real space on slabs. Structures were converged on r²SCAN+rVV10's own forces, to 0.03 eV/Å unless a doubt says otherwise, by our optimiser, in which a learned potential only chooses the next point. Each energy is then a single point from a fresh start, with its total moment held at a whole number. Where a closed shell on a slab had orbitals that polarise easily, or a narrow gap, a start with opposed moments was tried too, and a triplet if that won, if the gap was narrow or, in r²SCAN+rVV10, if one atom had filled and empty levels close together. A molecule with a small gap was tried at other total moments. Other methods began from r²SCAN+rVV10's moments, and on a slab kept an open shell's total. The lowest state is given, and that search can miss a lower one. The values in HSE06-D3(BJ), rev-vdW-DF2 and RPBE are such single points on r²SCAN+rVV10's structures, and not those methods' own minima or saddles. RPBE has no dispersion term, so can put a state that dispersion binds, as it does a large adsorbed molecule, far too high. Short launches in RPBE start each run, seed its spins, and print the charges of r²SCAN+rVV10's orbitals, which they then hold still. Their energies and forces, of which VASP can warn, aren't used.", "search": "Paths were searched with the potential PET-MAD (PET-MAD-S 1.6, learned from r²SCAN without spin), with D3(BJ) added. From 2 choices of reacting atoms it relaxed 224 poses with the bonds half made, tried to climb from 32 of them to saddles, and drove the bonds from 20 other starts, and found 52 paths, repeats included. A second learned potential made 144 further searches for saddles and relaxed 200 poses of the adsorbed gas. 4 of the lowest paths were then tried in DFT. The record gives one that runs downhill from the gas if there is one, and otherwise the lowest, preferring those without side reactions. Each saddle has a negative curvature in DFT, and was followed down on both sides. A lower path, or another reaction altogether, may exist. Any barrier between the gas and the path's start wasn't searched for in DFT.", "clusters": "A value “on a cluster” is the slab's in HSE06-D3(BJ), plus the named method's less HSE06-D3(BJ)'s on H10AlCl3Si4, which is cut from each structure around the reacting atoms, with H on its 8 cut bonds. A gas is its own cluster. Those runs are PySCF's, all-electron and scalar-relativistic (X2C), with density fitting and no counterpoise correction. The functionals are in x2c-TZVPPall with added diffuse functions, and the VV10 and rVV10 terms are evaluated on densities that were converged without them. CCSD(T) is on restricted Hartree–Fock orbitals in x2c-TZVPPall, with a frozen core, and without the empty natural orbitals that MP2 and HSE06 hardly fill. MP2 adds those orbitals and the step to x2c-QZVPPall with diffuse functions, without extrapolating. Whatever the cluster leaves out, such as most of a molecule's binding by dispersion, stays the hybrid's. As a test of the cut, the change from r²SCAN+rVV10 to HSE06-D3(BJ) in the barrier differs by 0.02 eV between cluster and slab, or 2% of that value. In six other cases, ωB97M-V's values on a cluster lay a mean 0.07 eV (6%) from its values on the whole slab in our DFT code, mostly binding more, and 0.19 eV (25%) for one adsorption.", "zero_point_terms": "They are harmonic, from the vibrations of 10 atoms at and around the reacting bonds, with all the others held. Each is for r²SCAN+rVV10's own states, and needn't suit a method whose value is between others. DFT's are from central differences of 0.03 Å, which soften the turning of an X–H, so that a free H₂'s or HF's reads up to about 200i cm⁻¹. "}, "known_errors": ["This sort of step hasn't been checked against measurements. Where 17 of our saddles' energies from the gas were set against experiments, mostly for small molecules on silicon and metals, r²SCAN+rVV10 was off by 0.38 eV on average (70% of their mean size), and too low in 16. On the same structures the error was 0.30 eV (55%) in rev-vdW-DF2, 0.28 eV (51%) in RPBE. These checks, and any counts of repeated searches, are from calculations in our DFT code, another code. On our DFT code's structures for 81 cases, VASP's barriers and energies differed from that code's by a mean 0.016 eV in r²SCAN+rVV10 (1.4% of their mean size), by 0.009 eV or less in HSE06-D3(BJ) and RPBE (under 1%), and by 0.031 eV in rev-vdW-DF2 (3%). In the 38 quickest of 64 cases that were repeated whole, r²SCAN+rVV10's values differed by a median 0.013 eV (1%). But three of those searches ended with another path or site, and had values up to fourfold, or 1.5 eV, apart.", "In 97 random steps of this kind, searched with one potential, a second search with twice the tries found a path more than 0.1 eV lower, or one with no barrier, in 16, where barriers averaged 0.9 eV. Three slower ones hadn't ended, and neither search can find a mechanism that wasn't among its routes.", "In our DFT code, a finer k-mesh moved barriers and reaction energies by under 0.01 eV on average (under 1%), and by 0.17 eV at most.", "Energies are electronic ones, extrapolated to no smearing, with no zero-point, thermal or entropy terms and no spin–orbit coupling. They hold for this slab and coverage, and the slab's size wasn't varied for this case."], "reacting_bonds": {"site_and_mechanism": "at a SiH bonded to three Si", "bonds_to_form": ["Si55–Cl83", "Al81–H79"], "bonds_to_break": ["Si55–H79"], "bonds_free_to_break_or_stay": ["Al81–Cl83"]}, "outcome": "One saddle was found on the path. The path's largest rise is from the path's start to the products apart.", "values": [{"quantity": "barrier", "definition": "The energy of the saddle less that of the path's start.", "eV": {"r²SCAN+rVV10": 0.87, "CCSD(T) on a cluster": 0.96, "HSE06-D3(BJ)": 0.83, "rev-vdW-DF2": 0.77, "RPBE": 0.86, "ωB97M-V on a cluster": 0.9}, "agreement": "The slab's 3 methods with dispersion span 0.10 eV, or 11% of r²SCAN+rVV10's value.", "zero_point_term_to_add_eV": {"r²SCAN+rVV10": -0.02}}, {"quantity": "saddle's energy from the gas", "definition": "The energy of the saddle less that of the reactants apart. It's negative where the saddle lies below the gas's level.", "eV": {"r²SCAN+rVV10": 0.11, "CCSD(T) on a cluster": 0.15, "HSE06-D3(BJ)": -0.08, "rev-vdW-DF2": 0.02, "RPBE": 0.98, "ωB97M-V on a cluster": 0.07}, "agreement": "The slab's 3 methods with dispersion disagree on the sign, and span 0.19 eV, or 173% of r²SCAN+rVV10's value. RPBE, without dispersion, has the same sign as r²SCAN+rVV10.", "zero_point_term_to_add_eV": {"r²SCAN+rVV10": 0.0}}, {"quantity": "reverse barrier", "definition": "The energy of the saddle less that of the path's end.", "eV": {"r²SCAN+rVV10": 0.33, "CCSD(T) on a cluster": 0.5, "HSE06-D3(BJ)": 0.41, "rev-vdW-DF2": 0.32, "RPBE": 0.22, "ωB97M-V on a cluster": 0.52}, "agreement": "The slab's 3 methods with dispersion span 0.09 eV, or 27% of r²SCAN+rVV10's value.", "zero_point_term_to_add_eV": {"r²SCAN+rVV10": 0.0}}, {"quantity": "largest rise", "definition": "Each method's own largest rise from one state to a later one, between the reactants and the products, among the states that it calculated. In r²SCAN+rVV10 it's from the path's start to the products apart.", "eV": {"r²SCAN+rVV10": 1.36, "CCSD(T) on a cluster": 1.39, "HSE06-D3(BJ)": 1.43, "rev-vdW-DF2": 1.22, "RPBE": 0.98, "ωB97M-V on a cluster": 1.35}, "agreement": "The slab's 3 methods with dispersion span 0.21 eV, or 15% of r²SCAN+rVV10's value.", "zero_point_term_to_add_eV": {"r²SCAN+rVV10": -0.05}}, {"quantity": "adsorption energy", "definition": "The energy of the path's start less that of the reactants apart. It's negative where the gas binds, before it reacts. Only places near the reacting sites were searched.", "eV": {"r²SCAN+rVV10": -0.75, "CCSD(T) on a cluster": -0.82, "HSE06-D3(BJ)": -0.92, "rev-vdW-DF2": -0.74, "RPBE": 0.13, "ωB97M-V on a cluster": -0.83}, "agreement": "The slab's 3 methods with dispersion agree on the sign, and span 0.18 eV, or 24% of r²SCAN+rVV10's value. RPBE, without dispersion, has the opposite sign to r²SCAN+rVV10.", "zero_point_term_to_add_eV": {"r²SCAN+rVV10": 0.01}}, {"quantity": "reaction energy", "definition": "The energy of the products apart less that of the reactants apart. It's negative where the step releases energy. The surface after was relaxed from this path's end, and may not be in its lowest form.", "eV": {"r²SCAN+rVV10": 0.61, "CCSD(T) on a cluster": 0.57, "HSE06-D3(BJ)": 0.51, "rev-vdW-DF2": 0.48, "RPBE": 0.61, "ωB97M-V on a cluster": 0.51}, "agreement": "The slab's 3 methods with dispersion agree on the sign, and span 0.13 eV, or 21% of r²SCAN+rVV10's value. RPBE, without dispersion, has the same sign as r²SCAN+rVV10.", "zero_point_term_to_add_eV": {"r²SCAN+rVV10": -0.03}}, {"quantity": "reaction energy before anything leaves", "definition": "The energy of the path's end less that of the reactants apart.", "eV": {"r²SCAN+rVV10": -0.22, "CCSD(T) on a cluster": -0.35, "HSE06-D3(BJ)": -0.49, "rev-vdW-DF2": -0.3, "RPBE": 0.76, "ωB97M-V on a cluster": -0.45}, "agreement": "The slab's 3 methods with dispersion agree on the sign, and span 0.27 eV, or 123% of r²SCAN+rVV10's value. RPBE, without dispersion, has the opposite sign to r²SCAN+rVV10.", "zero_point_term_to_add_eV": {"r²SCAN+rVV10": 0.0}}, {"quantity": "desorption energy of what leaves", "definition": "The energy of the products apart less that of the path's end. It includes the surface's relaxation afterwards, and no barrier to it was searched for.", "eV": {"r²SCAN+rVV10": 0.82, "CCSD(T) on a cluster": 0.92, "HSE06-D3(BJ)": 1.0, "rev-vdW-DF2": 0.78, "RPBE": -0.15, "ωB97M-V on a cluster": 0.96}, "agreement": "The slab's 3 methods with dispersion agree on the sign, and span 0.22 eV, or 27% of r²SCAN+rVV10's value. RPBE, without dispersion, has the opposite sign to r²SCAN+rVV10.", "zero_point_term_to_add_eV": {"r²SCAN+rVV10": -0.04}}], "rate_constants": {"about": "log₁₀ of rates in s⁻¹ over one saddle at one site, by harmonic transition-state theory. Each takes its method's energies, and r²SCAN+rVV10's quantum vibrations of the atoms that the zero-point terms cover, with those under 50 cm⁻¹ raised to that. The spread is that of the methods with dispersion. It isn't the whole error, since tunnelling, other paths, anharmonic motion and the other atoms' entropy are left out. None is given where a barrier is too low for the theory, or from a molecule that the method binds by under 3kT. They haven't been checked against measurements, and aren't rates of growth or etching.", "tables": [{"of": "From the gas over the saddle. It's for a free site and an ideal gas at 1 Torr, and holds while adsorbed molecules mostly desorb again. None is given where they would mostly fill the site. The products lie above this saddle, so the whole step can be far slower.", "rates": [{"celsius": 100, "log10_per_second": {"r²SCAN+rVV10": -1.0, "CCSD(T) on a cluster": -1.5, "HSE06-D3(BJ)": null, "rev-vdW-DF2": 0.2, "RPBE": -12.8, "ωB97M-V on a cluster": -0.5}}, {"celsius": 200, "log10_per_second": {"r²SCAN+rVV10": -0.6, "CCSD(T) on a cluster": -0.9, "HSE06-D3(BJ)": 1.5, "rev-vdW-DF2": 0.4, "RPBE": -9.9, "ωB97M-V on a cluster": -0.1}, "spread_in_decades": 2.4}, {"celsius": 300, "log10_per_second": {"r²SCAN+rVV10": -0.2, "CCSD(T) on a cluster": -0.5, "HSE06-D3(BJ)": 1.5, "rev-vdW-DF2": 0.6, "RPBE": -7.9, "ωB97M-V on a cluster": 0.2}, "spread_in_decades": 2.0}, {"celsius": 400, "log10_per_second": {"r²SCAN+rVV10": 0.0, "CCSD(T) on a cluster": -0.2, "HSE06-D3(BJ)": 1.5, "rev-vdW-DF2": 0.7, "RPBE": -6.5, "ωB97M-V on a cluster": 0.4}, "spread_in_decades": 1.7}]}, {"of": "From the path's start over the saddle. The molecule can desorb instead, so this doesn't rank gases by how readily they react. The products lie above this saddle, so the whole step can be far slower.", "rates": [{"celsius": 100, "log10_per_second": {"r²SCAN+rVV10": 0.8, "CCSD(T) on a cluster": -0.5, "HSE06-D3(BJ)": 1.2, "rev-vdW-DF2": 2.1, "RPBE": null, "ωB97M-V on a cluster": 0.3}, "spread_in_decades": 2.6}, {"celsius": 200, "log10_per_second": {"r²SCAN+rVV10": 3.2, "CCSD(T) on a cluster": 2.2, "HSE06-D3(BJ)": 3.6, "rev-vdW-DF2": 4.3, "RPBE": null, "ωB97M-V on a cluster": 2.8}, "spread_in_decades": 2.1}, {"celsius": 300, "log10_per_second": {"r²SCAN+rVV10": 4.8, "CCSD(T) on a cluster": 4.0, "HSE06-D3(BJ)": 5.1, "rev-vdW-DF2": 5.7, "RPBE": null, "ωB97M-V on a cluster": 4.5}, "spread_in_decades": 1.7}, {"celsius": 400, "log10_per_second": {"r²SCAN+rVV10": 5.9, "CCSD(T) on a cluster": 5.2, "HSE06-D3(BJ)": 6.2, "rev-vdW-DF2": 6.7, "RPBE": null, "ωB97M-V on a cluster": 5.6}, "spread_in_decades": 1.5}]}, {"of": "Backwards from the path's end over the saddle. The molecule can desorb instead, so this doesn't rank gases by how readily they react.", "rates": [{"celsius": 100, "log10_per_second": {"r²SCAN+rVV10": 7.9, "CCSD(T) on a cluster": 5.6, "HSE06-D3(BJ)": 6.8, "rev-vdW-DF2": 8.0, "RPBE": null, "ωB97M-V on a cluster": 5.4}, "spread_in_decades": 2.6}, {"celsius": 200, "log10_per_second": {"r²SCAN+rVV10": 8.9, "CCSD(T) on a cluster": 7.1, "HSE06-D3(BJ)": 8.0, "rev-vdW-DF2": 8.9, "RPBE": null, "ωB97M-V on a cluster": 6.9}, "spread_in_decades": 2.0}, {"celsius": 300, "log10_per_second": {"r²SCAN+rVV10": 9.5, "CCSD(T) on a cluster": 8.0, "HSE06-D3(BJ)": 8.8, "rev-vdW-DF2": 9.5, "RPBE": null, "ωB97M-V on a cluster": 7.8}, "spread_in_decades": 1.7}, {"celsius": 400, "log10_per_second": {"r²SCAN+rVV10": 9.9, "CCSD(T) on a cluster": 8.6, "HSE06-D3(BJ)": 9.3, "rev-vdW-DF2": 10.0, "RPBE": null, "ωB97M-V on a cluster": 8.5}, "spread_in_decades": 1.5}]}]}, "notes": ["A separate search over sites and conformers found no product of this equation alone that lies more than 0.05 eV below this path's.", "HSE06-D3(BJ)'s exact exchange is on VASP's coarser grid (PRECFOCK = Fast). "], "states": {"about": "All of these are r²SCAN+rVV10's, unless a key names another method. An atom's number is its place in the cell, and a bonded neighbour is any atom within about 1.3 times the sum of the covalent radii, which at a saddle can be a mere contact. Energies count from the surface before the step, with any arriving gas far away. An imaginary wavenumber is from DFT's curvature along a direction that the optimiser's model gave, so its size is roughly a lower limit. Stiff vibrations are the harmonic ones above 1300 cm⁻¹, of the atoms around the reacting bonds alone. A slab's gap and edges are those of the whole thin slab at its k-points, surface states and underside included, so they aren't the material's own. Those points omit Γ, so they can overstate even the slab's gap, and serve only to compare states. Where a molecule has no bound empty level, its LUMO is a state of its box. The dipole is the whole cell's, and is positive where its positive end is on top. Bader's charges are left out where their basins were doubtful, and on a slab with covalent bonds between like atoms, where their signs can mislead. Hirshfeld's are on another scale, and are usually several times smaller. ", "in_order": [{"state": "the surface before the step", "is": "a minimum", "lengths_Å": {"Si55–H79": 1.49}, "stiff_vibrations_per_cm": [2153, 2159], "bonded_neighbours_Å": {"Si55": "H79 1.49, Si47 2.35, Si42 2.36, Si54 2.41", "H79": "Si55 1.49"}, "hirshfeld_charges_e": {"Si55": 0.07, "H79": -0.07}, "gap_eV": {"r²SCAN+rVV10": 1.69, "HSE06-D3(BJ)": 2.12}, "band_edges_from_the_vacuum_eV": {"r²SCAN+rVV10": {"highest_filled": -5.25, "lowest_empty": -3.56}, "HSE06-D3(BJ)": {"highest_filled": -5.5, "lowest_empty": -3.38}}, "dipole_e_Å": 0.04}, {"state": "the arriving gas", "is": "a molecule of AlCl₃", "lengths_Å": {"Al81–Cl83": 2.06}, "bonded_neighbours_Å": {"Al81": "Cl84 2.06, Cl83 2.06, Cl82 2.06", "Cl83": "Al81 2.06"}, "hirshfeld_charges_e": {"Al81": 0.51, "Cl83": -0.17}, "homo_lumo_gap_eV": {"r²SCAN+rVV10": 6.52, "HSE06-D3(BJ)": 7.16}}, {"state": "the path's start", "is": "a minimum", "energy_eV": -0.75, "lengths_Å": {"Si55–Cl83": 4.37, "Al81–H79": 1.8, "Si55–H79": 1.54, "Al81–Cl83": 2.08}, "stiff_vibrations_per_cm": [2054, 2168], "bonded_neighbours_Å": {"Si55": "H79 1.54, Si47 2.34, Si42 2.34, Si54 2.40", "H79": "Si55 1.54, Al81 1.80", "Al81": "H79 1.80, Cl83 2.08, Cl84 2.10, Cl82 2.10", "Cl83": "Al81 2.08"}, "hirshfeld_charges_e": {"Si55": 0.1, "H79": -0.09, "Al81": 0.4, "Cl83": -0.19}, "gap_eV": {"r²SCAN+rVV10": 1.67, "HSE06-D3(BJ)": 2.1}, "dipole_e_Å": -0.39}, {"state": "the saddle", "is": "a saddle", "energy_eV": 0.11, "lengths_Å": {"Si55–Cl83": 2.52, "Al81–H79": 1.66, "Si55–H79": 1.82, "Al81–Cl83": 2.2}, "angles_deg": {"H79–Si55–Cl83": 75, "Al81–Cl83–Si55": 78, "Si55–H79–Al81": 119, "Cl83–Al81–H79": 88}, "stiff_vibrations_per_cm": [1672, 2172], "bonded_neighbours_Å": {"Si55": "H79 1.82, Si47 2.35, Si42 2.35, Si54 2.46, Cl83 2.52", "H79": "Al81 1.66, Si55 1.82", "Al81": "H79 1.66, Cl82 2.09, Cl84 2.09, Cl83 2.20", "Cl83": "Al81 2.20, Si55 2.52"}, "hirshfeld_charges_e": {"Si55": 0.12, "H79": -0.12, "Al81": 0.35, "Cl83": -0.05}, "gap_eV": {"r²SCAN+rVV10": 1.6, "HSE06-D3(BJ)": 2.04}, "dipole_e_Å": -0.31}, {"state": "the path's end", "is": "a minimum", "energy_eV": -0.22, "lengths_Å": {"Si55–Cl83": 2.18, "Al81–H79": 1.59, "Si55–H79": 2.79, "Al81–Cl83": 2.38}, "stiff_vibrations_per_cm": [1873, 2169], "bonded_neighbours_Å": {"Si55": "Cl83 2.18, Si47 2.35, Si42 2.35, Si54 2.39", "H79": "Al81 1.59", "Al81": "H79 1.59, Cl82 2.11, Cl84 2.11, Cl83 2.38", "Cl83": "Si55 2.18, Al81 2.38"}, "hirshfeld_charges_e": {"Si55": 0.11, "H79": -0.16, "Al81": 0.31, "Cl83": 0.02}, "gap_eV": {"r²SCAN+rVV10": 1.65, "HSE06-D3(BJ)": 2.08}, "dipole_e_Å": -0.42}, {"state": "the surface after the step", "is": "a minimum", "lengths_Å": {"Si55–Cl83": 2.08}, "stiff_vibrations_per_cm": [2163], "bonded_neighbours_Å": {"Si55": "Cl83 2.08, Si47 2.35, Si42 2.35, Si54 2.41", "Cl83": "Si55 2.08"}, "hirshfeld_charges_e": {"Si55": 0.1, "Cl83": -0.12}, "gap_eV": {"r²SCAN+rVV10": 1.67, "HSE06-D3(BJ)": 2.1}, "band_edges_from_the_vacuum_eV": {"r²SCAN+rVV10": {"highest_filled": -5.45, "lowest_empty": -3.78}, "HSE06-D3(BJ)": {"highest_filled": -5.72, "lowest_empty": -3.61}}, "dipole_e_Å": -0.09}, {"state": "the leaving gas", "is": "a molecule of AlHCl₂", "lengths_Å": {"Al81–H79": 1.56}, "stiff_vibrations_per_cm": [2019], "bonded_neighbours_Å": {"H79": "Al81 1.56", "Al81": "H79 1.56, Cl84 2.08, Cl82 2.08"}, "hirshfeld_charges_e": {"H79": -0.14, "Al81": 0.51}, "homo_lumo_gap_eV": {"r²SCAN+rVV10": 6.4, "HSE06-D3(BJ)": 7.08}}]}, "structures": {"about": "Positions in Å of the reacting groups and the atoms that hold them, with the vacuum along +z. The slab is periodic in its plane, so two bonded atoms may be printed a cell apart. The minima and saddles are r²SCAN+rVV10's.", "the path's start": "Si42 6.84 9.42 13.73; Si47 9.61 12.19 13.72; Si54 10.41 8.62 14.92; Si55 8.72 10.31 14.81; H79 8.46 10.58 16.31; Al81 7.56 11.49 17.57; Cl82 8.10 13.46 17.09; Cl83 8.53 10.57 19.17; Cl84 5.59 10.93 17.13", "the saddle": "Si42 6.85 9.41 13.70; Si47 9.61 12.18 13.70; Si54 10.37 8.66 14.91; Si55 8.63 10.40 14.88; H79 7.42 11.62 15.48; Al81 7.22 11.79 17.12; Cl82 7.93 13.65 17.77; Cl83 8.75 10.24 17.38; Cl84 5.34 11.08 17.72", "the path's end": "Si42 6.86 9.42 13.73; Si47 9.60 12.17 13.73; Si54 10.44 8.58 14.88; Si55 8.75 10.28 14.83; H79 6.81 12.24 15.27; Al81 6.79 12.24 16.86; Cl82 7.76 13.84 17.84; Cl83 8.47 10.56 16.98; Cl84 5.19 11.26 17.81"}, "run_times": ["search for the step's paths with the learned potential PET-MAD and D3(BJ) (84 atoms): 2,178 s on 16 vCPUs (AMD EPYC).", "first guesses at the step's saddles with the learned potential PET-MAD and D3(BJ) (84 atoms): 257 s on 16 vCPUs (AMD EPYC).", "searches for saddles and their ends with a learned potential, and not DFT, 3 runs (84 atoms): 9 to 100 s each on one shared H100.", "relaxations with a learned potential, and not DFT, 2 runs (80 to 84 atoms): 4 to 18 s each on one shared H100.", "checks of the proposed structures with the learned potential PET-MAD and D3(BJ), 2 runs (84 atoms): 33 to 150 s each on 8 vCPUs (AMD EPYC).", "search for the lowest product with the learned potential PET-MAD and D3(BJ) (84 atoms): 73 s on 16 vCPUs (Intel Xeon).", "single points of a molecule or a capped cluster in HSE06-D3(BJ), ωB97M-V, r²SCAN+rVV10, in a triple-zeta basis, in PySCF, 7 runs (4 to 18 atoms): 23 to 168 s each on 8 vCPUs (AMD EPYC).", "CCSD(T) of a molecule or a capped cluster in a triple-zeta basis, with MP2 in a quadruple-zeta one, in PySCF, 4 runs (4 to 14 atoms): 20 to 102 s each on 8 vCPUs (AMD EPYC).", "CCSD(T) of a molecule or a capped cluster in a triple-zeta basis, with MP2 in a quadruple-zeta one, in PySCF, 3 runs (18 atoms): 317 to 482 s each on 16 vCPUs (AMD EPYC, Intel Xeon)."]}